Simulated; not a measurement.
{"formula": "CsLaMgSe3", "space_group": "Cmcm", "property": "relaxed structure and formation energy", "method": {"name": "r²SCAN+rVV10", "program": "dft"}, "notes": ["A learned potential took the relaxation's first steps, and DFT finished it. No distortion of lower symmetry was looked for, except any that an order of spins or orbitals brings, so the crystal may be unstable against one.", "The hull is built from a list of measured and predicted phases of these elements, in the same method. Most of those were relaxed by a learned potential and then loosely by DFT, which in a few left the potential's cell as it was.", "A label such as Se1 counts that element's sites, in the structure's order.", "The formation energy is relative to bcc Cs, double hcp La, hcp Mg and trigonal Se.", "Our list of phases has no other structure of this formula, so none was compared.", "The gap in r²SCAN+rVV10 is typically 20 to 30% too narrow, by our tests."], "structure": {"cell": {"a": 4.419, "b": 15.62, "c": 11.677}, "sites": [["Cs", "4c", 0, 0.2602, 0.25], ["La", "4a", 0, 0, 0], ["Mg", "4c", 0, 0.5399, 0.25], ["Se", "4c", 0, 0.9468, 0.25], ["Se", "8f", 0, 0.3778, 0.5629]], "relaxed_in": "r²SCAN+rVV10", "before_relaxation": {"source": "a calculated one from the Alexandria database", "space_group": "Cmcm", "cell": {"a": 4.461, "b": 16.179, "c": 11.777}, "sites": [["Cs", "4c", 0, 0.2562, 0.25], ["La", "4a", 0, 0, 0], ["Mg", "4c", 0, 0.5339, 0.25], ["Se", "4c", 0, 0.9439, 0.25], ["Se", "8f", 0, 0.3833, 0.5651]]}}, "values": {"formation_energy_eV_per_atom": -1.863, "energy_above_hull_meV_per_atom": 24, "cohesive_energy_eV_per_atom": 4.35, "band_gap_eV": 2.93, "gap_is_direct": false, "least_direct_gap_eV": 3.01, "density_g_per_cm3": 4.39, "volume_Å3_per_atom": 33.59, "magnetic_order": "none", "dimensions_of_bonding": 3, "is_polar": false, "nearest_neighbours_Å": {"Mg–Se": 2.54, "La–Se": 3.01, "Cs–Se": 3.66}, "neighbours": {"Cs": "8 Se (2 at 3.66, 4 at 3.78 and 2 at 4.09 Å) and 2 Mg at 4.09 Å [1 more Se at 4.89 Å]", "La": "6 Se (4 at 3.01 and 2 at 3.04 Å) [LaSe₆ octahedron, angles 86 to 94°]", "Mg": "4 Se (2 at 2.54 and 2 at 2.65 Å) [MgSe₄ tetrahedron, angles 106 to 119°]", "Se1": "2 Mg at 2.65 Å (113° apart), 2 La at 3.04 Å and 2 Cs at 3.66 Å", "Se2": "1 Mg at 2.54 Å, 2 La at 3.01 Å and 3 Cs (2 at 3.78 and 1 at 4.09 Å)"}, "shortest_distances_of_other_pairs_Å": {"La–Mg": 3.71}, "lowest_mixture_of_other_formulas": [{"formula": "CsLaSe2", "space_group": "R-3m", "share_of_atoms": 0.667, "formation_energy_eV_per_atom": -2.095, "structure_is_by_analogy": true}, {"formula": "MgSe", "space_group": "Fm-3m", "share_of_atoms": 0.333, "formation_energy_eV_per_atom": -1.473, "structure_is_from": "the Materials Project"}], "energy_above_that_mixture_meV_per_atom": 24}, "notes_on_the_results": {"notes": ["Through its 6 Se, La shares edges with 2 La and 4 Mg, and corners with 2 La (La–Se–La 148°). Through its 4 Se, Mg shares edges with 4 La, and corners with 2 Mg (Mg–Se–Mg 113°). That count leaves out Cs.", "No moments survive from a start with parallel spins.", "The band gap is indirect, from Γ to the zone-boundary point k = (0, 1, 0). The least direct gap lies at the zone-boundary point k = (0, 1, 0). Here k is in the reciprocal axes of the conventional cell."], "on_the_method": {"known_error": "On compounds with a large volume per atom in our tests, it missed measured formation enthalpies by 0.06 eV per atom and volumes by 1.7% on average. Its competing phases and elements may have used any of our builds. Put on one zero, their energies agreed within 0.13 meV per atom in nine of ten, but about one magnetic run in fifty ended in another state."}}, "run_times": {"relaxation_and_ground_state": ["The learned potential PET-MAD, first guess at the structure, which DFT may not use (12 atoms): 10 s on 4 vCPUs (Intel Xeon).", "r²SCAN+rVV10 single point, 2 runs (12 atoms): 16 s (24 k-points, spin-polarised) and 16 s (120 k-points) on 4 vCPUs (AMD EPYC).", "r²SCAN+rVV10 relaxation (12 atoms, 24 k-points, 5 steps): 19 s on 4 vCPUs (AMD EPYC).", "r²SCAN+rVV10 single point with band energies (12 atoms, 24 k-points, bands at 49 k-points): 12 s on 16 vCPUs (AMD EPYC).", "r²SCAN+rVV10 single point with band energies (12 atoms, 24 k-points, bands at 8 k-points): 11 s on 4 vCPUs (AMD EPYC).", "Together these used 8.0 vCPU-minutes."]}}